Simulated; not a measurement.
{"formula": "Na8Ga2O7", "space_group": "P2_1/c", "property": "point defect", "of": {"defect": "Co on Ga's site", "site": ["Ga", "4e", 0.1927, 0.7158, 0.154]}, "method": {"name": "DD-RSH-CAM supercell at one k-point, with the atoms held where r²SCAN left them after a search in PBEsol, and corrected for its size", "program": "VASP 6.6.1, with our DFT code for the band gap and the permittivities, and pydefect 0.10.1 for the correction", "known_error": "Only four levels of V to Ni in semiconductors were checked, which were 0.5 eV from measured ones on average and up to 1.2."}, "notes": ["VASP then ran DD-RSH-CAM on four of the defect's structures and on the perfect cell, with the atoms held. Those are the states that were stable in r²SCAN or might become so, with any other spin that lay lowest in PBEsol but that neither of the two could hold, and the hybrid hasn't tested any other charge. The valence-band top is the perfect cell's highest level, moved by r²SCAN's step from its k-point to the true top, and the gap of 6.3 eV is DD-RSH-CAM's by our DFT code. DD-RSH-CAM's share of exact exchange falls from 100% at short range to 36% at long range, which is the inverse of the crystal's electronic permittivity, and is half way between at 0.4 Å.", "Where Co has a partly filled d or f shell, its levels are less sure, since its structures and spins come from semilocal functionals, and a hybrid too can misplace such a shell.", "An electron that might trap itself beside it wasn't sought. Only the nearest neighbours are listed, so longer bonds may be left out.", "The remaining notes are on the crystal's structure and ground state.", "The gap in r²SCAN is typically 20 to 30% too narrow, by our tests."], "caution": "Some of these results are doubtful; see the notes after them.", "structure": {"cell": {"a": 8.611, "b": 10.914, "c": 9.969, "beta": 107.69}, "sites": [["Na", "4e", -0.0002, 0.2321, 0.1277], ["Na", "4e", 0.0687, 0.0281, 0.6434], ["Na", "4e", 0.1596, 0.5039, 0.4828], ["Na", "4e", 0.2132, 0.2502, 0.9294], ["Na", "4e", 0.2435, 0.5539, 0.7904], ["Na", "4e", 0.3824, 0.026, 0.5781], ["Na", "4e", 0.3946, 0.7402, 0.4679], ["Na", "4e", 0.4139, 0.0381, 0.8566], ["Ga", "4e", 0.1927, 0.7158, 0.154], ["Ga", "4e", 0.4068, 0.2026, 0.226], ["O", "4e", 0.0446, 0.6526, 0.6073], ["O", "4e", 0.1729, 0.616, 0.9976], ["O", "4e", 0.1784, 0.6184, 0.3013], ["O", "4e", 0.2503, 0.1757, 0.6834], ["O", "4e", 0.3979, 0.1115, 0.379], ["O", "4e", 0.394, 0.1106, 0.0675], ["O", "4e", 0.3971, 0.7021, 0.7175]], "relaxed_in": "r²SCAN", "starting_structure": "a measured one from the Crystallography Open Database"}, "values": {"host_band_gap_eV": 6.31, "stable_charges": [2, 1, 0, -1], "transition_levels": [{"charges": "+2/+1", "above_valence_band_eV": 0.57, "below_conduction_band_eV": 5.74}, {"charges": "+1/0", "above_valence_band_eV": 1.84, "below_conduction_band_eV": 4.47}, {"charges": "0/-1", "above_valence_band_eV": 4.52, "below_conduction_band_eV": 1.79}]}, "ground_state": {"method": "r²SCAN", "program": "our DFT code", "energy_above_hull_meV_per_atom": 0, "magnetic_order": "none"}, "notes_on_the_results": {"notes": ["Charges from +2 to −2 were calculated, in a supercell of 68 atoms whose images lie 8.6 Å apart. There, at one mean-value k-point, away from Γ, VASP relaxed 29 defect structures with PBEsol, and then, with r²SCAN, the best at each charge that the defect held. A relaxation stops, often at its first step in the second functional, once it is predicted to gain under 4 meV more in the first or 8 meV in the second, and that gain is counted. One that runs out of steps may have up to 50 meV left. The size correction (after Kumagai and Oba) uses a static permittivity of 7.4 to 9.9 by axis. Of two sites it is on the one that is lowest at a charge of 0, by 0.10 eV in PBEsol. Its other charges were started only there, and on another site its levels may differ.", "As the Fermi level rises through the gap, the defect's charge goes from +2 to +1, then 0, then −1. (+2/+1) lies 0.57 eV above the valence-band top and 5.74 eV below the conduction-band bottom. (+1/0) lies 1.84 eV above the valence-band top and 4.47 eV below the conduction-band bottom. (0/−1) lies 4.52 eV above the valence-band top and 1.79 eV below the conduction-band bottom.", "Counting from the valence-band top, the study from r²SCAN's energies, in HSE06's gap of 4.0 eV, has (+1/0) at 1.84 eV; (0/−1) at 3.43 eV. That puts (+1/0) 2.14 eV and (0/−1) 0.55 eV below HSE06's conduction-band bottom.", "At a charge of 0, with four unpaired electrons and 84% of the atoms' spin on one Co, it has 4 O at 1.83 to 1.96 Å, where Ga had 4 O at 1.85 to 1.90 Å. At a charge of −1, with three unpaired electrons and 95% of the atoms' spin on one Co, it has 4 O at 1.94 to 2.08 Å, where Ga had 4 O at 1.85 to 1.90 Å. At a charge of +1, with five unpaired electrons and 69% of the atoms' spin on one Co, it has 4 O at 1.79 to 1.85 Å, where Ga had 4 O at 1.85 to 1.90 Å. At a charge of +2, with four unpaired electrons and 62% of the atoms' spin on one Co, it has 4 O at 1.74 to 1.79 Å, where Ga had 4 O at 1.85 to 1.90 Å.", "At a charge of +2, DD-RSH-CAM leaves a force of 4.2 eV/Å, net of any in the perfect cell, on an atom, so that state might gain up to some tenths of an eV by relaxing.", "In the study in r²SCAN, the last hole at a charge of +2 is bound hardly more deeply, if at all, than one that traps itself in the perfect crystal, which gains 0.78 eV with its self-interaction avoided. So it may belong or pass to the host, and that charge may not be stable. In our tests on nine oxides of Zn, Cd or main-group metals, DD-RSH-CAM's gap was always wider than the measured one, by 0.7 eV on average. So this gap may be too wide, and levels may lie nearer one edge or both than is given."]}, "run_times": {"this_property": ["Our DFT code, r²SCAN DFPT permittivity and Born charges with their ground state (68 atoms, 12 k-points, further k-points of its own for the field's response): 2.3 min on 16 vCPUs (Intel Xeon).", "Our DFT code, RPA@r²SCAN dielectric matrix at one q-point with its ground state (68 atoms, 1 k-point, 3,723 empty bands, 100 eV screening cutoff): 5.5 min on 16 vCPUs (Intel Xeon).", "Our DFT code, DD-RSH-CAM single point (68 atoms, 12 k-points): 9.1 min on 32 vCPUs (Intel Xeon).", "Our DFT code, DD-RSH-CAM's screened stand-in single point with band energies (68 atoms, 12 k-points, bands at 1 k-point): 5.2 min on 32 vCPUs (Intel Xeon).", "Our DFT code, r²SCAN single point (68 atoms, 12 k-points): 8 s on 16 vCPUs (AMD EPYC).", "Our DFT code, HSE06 single point with band energies (68 atoms, 12 k-points, bands at 1 k-point): 4.1 min on 32 vCPUs (AMD EPYC).", "Our DFT code, r²SCAN single point with band energies (68 atoms, 24 k-points, bands at 4 k-points): 17 s on 16 vCPUs (AMD EPYC).", "Our DFT code, r²SCAN DFPT Γ-point phonons, permittivity and Born charges with their ground state (68 atoms, 12 k-points, further k-points of its own for the field's response): 6.3 min on 16 vCPUs (AMD EPYC).", "pydefect, finite-size charge corrections, 32 runs: 1 to 4 s each on 4 vCPUs (AMD EPYC), summing to 67 s.", "Its runs, timed or not, include those on the perfect crystal, and the semilocal search for the defect's structures."]}}